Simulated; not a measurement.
{"formula": "FeSi", "space_group": "P2_13", "property": "the optical frequencies, with the atoms that move in each", "method": {"name": "lattice dynamics at Γ, starting from the crystal as relaxed in vdW-DF3-opt2", "program": "VASP 6.6.1", "run_in": "vdW-DF3-opt2", "as_run": ["VASP calculated the vibrations at Γ from displacements in vdW-DF3-opt2, for the relaxed crystal."], "in_general": "The harmonic frequencies at the zone centre of the primitive cell are calculated in the ground state's own method and magnetic order, for a metal or an insulator. They leave out the longitudinal shift, anharmonicity and the rest of the zone, so they can't show that a crystal is stable. Against 15 or more crystals' measurements, r²SCAN's and HSE06's highest frequency was typically 2 or 3% off, more if soft. Our DFT code gives the force constants, or VASP the forces on displaced atoms, from which our own scripts take them. The scripts impose the crystal's symmetry and the acoustic sum rule, and find the modes."}, "notes": ["VASP calculated the vibrations at Γ from displacements in vdW-DF3-opt2, for the relaxed crystal."], "structure": {"cell": {"a": 4.431}, "sites": [["Fe", "4a", 0.1142, 0.1142, 0.1142], ["Si", "4a", 0.4095, 0.4095, 0.4095]], "relaxed_in": "vdW-DF3-opt2", "starting_structure": "a calculated one from the Materials Project"}, "values": {"lowest_optical_vibration_at_Γ_in_cm⁻¹": 210, "highest_vibration_at_Γ_without_the_longitudinal_shift_in_cm⁻¹": 470}, "notes_on_the_results": {"notes": ["Optical vibrations at Γ in cm⁻¹, each with the element that has the largest share of its kinetic energy: 210 (×2, 57% Fe), 231 (×3, 66% Fe), 240 (98% Fe), 302 (×3, 67% Fe), 343 (×3, 51% Si), 345 (×2, 57% Si), 366 (×3, 66% Si), 405 (98% Si), 470 (×3, 82% Si). In a polar crystal these are the transverse frequencies.", "Each element's frequency in cm⁻¹, if one of its atoms moved in every primitive cell, all in step, with the other atoms held, as a root mean square over sites and directions: Fe 278 and Si 350. The root mean square of all the frequencies at Γ, with the three acoustic ones as zero, is 316 cm⁻¹."]}, "run_times": {"this_calculation": ["VASP, vdW-DF3-opt2 forces in one displaced cell for Γ phonons, 4 runs (8 atoms, 432 k-points): 3.4 to 4.5 min each on 16 vCPUs, summing to 16 min."]}}